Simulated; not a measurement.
{"formula": "BiVO4", "space_group": "C2/c", "property": "orbital make-up of the electronic states", "method": {"name": "r²SCAN, with Löwdin's projections of the states", "program": "our DFT code", "known_error": "In our tests on 61 crystals, our DFT code and VASP agreed within 0.05 eV on a centre and 1 point on a share nine times in ten, but another choice of orbitals often changes a share by 10 to 60% of itself, and typically moves a centre by 0.1 eV, or by 0.3 for an early metal's d and 0.7 for a metal's p."}, "notes": ["Our DFT code projects the states on free atoms' orbitals, made orthogonal by Löwdin's method, and our own script averages over energy, so counts and shares are approximate.", "A shell's centre is the mean energy of the middle 80% of its filled states, over all its element's atoms, and its marks are the means around their 10% and 90% points. Its count includes its share of the bonds, so a formally empty shell has one too.", "What a shell has below the lowest energy that is counted, as in the 2s bands of N, O and F, is left out, so its count can be short.", "Energies are from the valence-band top, and states are counted down to −12 eV, or −17 for Bi 6s. A shell may have gaps between its marks, so its centre is a mean and needn't be a level. Weight in a distant band can pull a mark far out, and the centre too.", "The shares of the highest filled and the lowest empty state are means over any states that are degenerate with them. Those within 0.3 eV can differ, since a flatter band nearby can outweigh that state.", "The rest of the states lies in shells that aren't named, such as most elements' outer s, or in no orbital, as between the atoms. Most metals' empty p shells aren't projected on, so their neighbours' counts and shares take in part of that weight.", "These states are calculated without spin–orbit coupling, which would split Bi 6p.", "The remaining notes are on the crystal's structure and ground state.", "A crystal with this formula and space group has been made, but this one began from another, predicted structure, and needn't have the same arrangement of atoms.", "With spin–orbit coupling a gap in r²SCAN is usually too narrow, so it needn't be nearer the real one than the gap without."], "structure": {"cell": {"a": 5.708, "b": 11.571, "c": 5.821, "beta": 108.6}, "sites": [["Bi", "4e", 0, 0.1027, 0.25], ["V", "4e", 0, 0.3871, 0.25], ["O", "8f", 0.0102, 0.3018, 0.4808], ["O", "8f", 0.2235, 0.0297, 0.6402]], "relaxed_in": "r²SCAN", "starting_structure": "a calculated one from the Materials Project"}, "values": {"filled_shells": {"Bi 6s": {"electrons_per_atom": 1.8, "centre_eV": -7.66, "lower_mark_eV": -9.6, "upper_mark_eV": -0.9}, "Bi 6p": {"electrons_per_atom": 1.1, "centre_eV": -3.6, "lower_mark_eV": -4.5, "upper_mark_eV": -1.2}, "V 3d": {"electrons_per_atom": 3.0, "centre_eV": -2.84, "lower_mark_eV": -4.4, "upper_mark_eV": -1.3}, "O 2p": {"electrons_per_atom": 4.8, "centre_eV": -2.05, "lower_mark_eV": -4.2, "upper_mark_eV": -0.6}}, "shares_within_0.3_eV_of_the_valence_band_top_percent": {"O 2p": 75, "Bi 6s": 14, "V 3d": 5, "Bi 6p": 4, "the rest": 2}, "shares_within_0.3_eV_of_the_conduction_band_bottom_percent": {"V 3d": 62, "Bi 6p": 19, "O 2p": 15, "the rest": 4}, "shares_of_the_highest_filled_state_percent": {"O 2p": 73, "Bi 6s": 18, "Bi 6p": 4, "V 3d": 4, "the rest": 2}, "shares_of_the_lowest_empty_state_percent": {"V 3d": 65, "Bi 6p": 22, "O 2p": 11, "the rest": 2}}, "ground_state": {"method": "r²SCAN", "program": "our DFT code", "energy_above_hull_meV_per_atom": 76, "magnetic_order": "none"}, "notes_on_the_results": {"notes": ["The remaining notes are on the crystal's structure and ground state.", "The crystal lies 76 meV per atom above another structure of this formula, one from the Materials Project in space group I4_1/a.", "Without spin–orbit coupling, a wide gap in r²SCAN of an oxide of Bi is typically within about 10% of the measured edge of absorption."]}, "run_times": {"this_property": ["Our DFT code, r²SCAN single point with density of states (12 atoms, 5×5×5 k-mesh, 1,440-point k-mesh for the density of states): 27 s on 16 vCPUs (AMD EPYC)."]}}